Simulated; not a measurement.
{"formula": "YMgBi2", "space_group": "P4/nmm", "property": "magnetic ground state among collinear orders", "method": {"name": "r²SCAN+rVV10", "program": "dft", "known_error": "On metals with no moment on V to Ni or in an f shell in our tests, it told rightly whether a magnet has a net moment or is an antiferromagnet in 4 of 7, gave moments to 7 of 18 that have no magnetic order, and made weak magnets' moments several times too large. Its competing phases and elements may have used any of our builds. Put on one zero, their energies agreed within 0.13 meV per atom in nine of ten, but about one magnetic run in fifty ended in another state."}, "notes": ["The moments are spins alone, and a site's is that within a sphere whose radius is about 0.4 of its atom's shortest bond.", "The values with spin–orbit coupling rest on a further run, with no atom moved and the spins started along c. All the others leave it out.", "The polarisation is averaged over about 0.1 eV.", "r²SCAN+rVV10 can give a metal moments that are too large, or that the real one lacks, and can choose the wrong order."], "caution": "Some of these results are doubtful; see the notes after them.", "values": {"magnetic_order": "ferromagnetic", "kind_of_order_is_decided_in_this_method": false, "net_moment_μB_per_formula_unit": 0.52, "magnetisation_T": 0.055, "site_moments_μB": {"Y": 0.16}, "spin_polarisation_at_fermi_level_percent": 40, "with_spin_orbit": {"net_spin_moment_μB_per_formula_unit": 0.48}, "without_it_on_the_same_k_points": {"net_spin_moment_μB_per_formula_unit": 0.47}, "list_of_orders": [{"order": "parallel spins", "energy_meV_per_magnetic_atom": 0}, {"order": "no moments", "energy_meV_per_magnetic_atom": 37}]}, "structure": {"origin_choice": 2, "cell": {"a": 4.503, "c": 10.906}, "sites": [["Y", "2c", 0.25, 0.25, 0.2815], ["Mg", "2a", 0.75, 0.25, 0], ["Bi", "2b", 0.75, 0.25, 0.5], ["Bi", "2c", 0.25, 0.25, 0.815]], "relaxed_in": "r²SCAN+rVV10", "starting_structure": "a calculated one from the Alexandria database"}, "ground_state": {"method": "r²SCAN+rVV10", "program": "dft", "energy_above_hull_meV_per_atom": 111}, "notes_on_the_results": {"notes": ["By their coarse meshes of k-points, the list's energies can be several meV off.", "The magnetic order is undecided, since a rougher run with opposed spins, which are slight within the atomic spheres, ended near or below parallel spins and wasn't followed up. The values are for the lowest of the other states.", "No state is clearly lower than this one, of those found from eight collinear starts. The list's distances and energies, per Y, are from rougher runs with fewer k-points, on the structure relaxed from parallel spins. With the two compared states relaxed and with the full k-points, the best other state lies 36 meV per Y higher. One rougher run, whose opposed spins are slight within the atomic spheres, ended 2.2 meV per Y above parallel spins, and isn't counted among the other states. So parallel spins may lead by less or not at all."]}}